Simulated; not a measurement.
{"formula": "LaY2S4", "space_group": "Cmcm", "property": "relaxed structure and formation energy", "method": {"name": "r²SCAN", "program": "dft", "known_error": "On compounds other than oxides and halides in our tests, it missed measured formation enthalpies by 0.06 eV per atom and volumes by 1.6% on average. Its competing phases and elements may have used one too. Put on one zero, their energies agreed within 0.13 meV per atom in nine of ten, but about one magnetic run in fifty ended in another state."}, "notes": ["A learned potential took the relaxation's first steps, and DFT finished it. No distortion of lower symmetry was looked for, except any that an order of spins or orbitals brings, so the crystal may be unstable against one.", "The hull is built from a list of measured and predicted phases of these elements, in the same method. Most of those were relaxed by a learned potential and then loosely by DFT, which in a few left the potential's cell as it was.", "In our tests the cohesive energies of 22 transition metals missed by 0.4 eV per atom on average, and a compound carries its elements' errors in proportion.", "The states at the Fermi level are averaged over about 0.1 eV.", "A label such as S1 counts that element's sites, in the structure's order.", "The formation energy is relative to double hcp La, hcp Y (ferromagnetic in r²SCAN, unlike the real metal; the moments lower that metal by about 40 meV per Y atom) and orthorhombic S₈.", "Our list of phases has no other structure of this formula, so none was compared."], "structure": {"cell": {"a": 3.917, "b": 13.004, "c": 13.231}, "sites": [["La", "4c", 0, 0.1212, 0.25], ["Y", "8f", 0, 0.3694, 0.0665], ["S", "4a", 0, 0, 0], ["S", "4c", 0, 0.4582, 0.25], ["S", "8f", 0, 0.2716, 0.6186]], "relaxed_in": "r²SCAN", "before_relaxation": {"source": "a calculated one from the Alexandria database", "space_group": "Cmcm", "cell": {"a": 3.924, "b": 13.01, "c": 13.263}, "sites": [["La", "4c", 0, 0.1214, 0.25], ["Y", "8f", 0, 0.3696, 0.0664], ["S", "4a", 0, 0, 0], ["S", "4c", 0, 0.4592, 0.25], ["S", "8f", 0, 0.272, 0.6193]]}}, "values": {"formation_energy_eV_per_atom": -2.444, "energy_above_hull_meV_per_atom": 9, "cohesive_energy_eV_per_atom": 5.87, "band_gap_eV": 0.0, "states_at_fermi_level_per_eV_per_atom": 0.24, "unenhanced_sommerfeld_coefficient_mJ_per_K2_per_mol_of_atoms": 0.56, "density_g_per_cm3": 4.39, "volume_Å3_per_atom": 24.07, "magnetic_order": "none", "dimensions_of_bonding": 3, "is_polar": false, "nearest_neighbours_Å": {"Y–S": 2.69, "La–S": 2.89}, "neighbours": {"La": "8 S (2 at 2.89, 4 at 2.97 and 2 at 3.66 Å) [1 more S at 4.38 Å]", "Y": "6 S at 2.69 to 2.77 Å [YS₆ octahedron, angles 85 to 93°]", "S1": "4 Y at 2.74 Å and 2 La at 3.66 Å", "S2": "2 Y at 2.69 Å and 2 La at 2.89 Å", "S3": "3 Y (1 at 2.76 and 2 at 2.77 Å) and 2 La at 2.97 Å"}, "shortest_distances_of_other_pairs_Å": {"Y–Y": 3.82, "La–La": 3.92}, "lowest_mixture_of_other_formulas": [{"formula": "La10Y9S27", "space_group": "C2/m", "share_of_atoms": 0.636, "formation_energy_eV_per_atom": -2.5, "structure_is_by_analogy": true}, {"formula": "Y5S6", "space_group": "C2/m", "share_of_atoms": 0.355, "formation_energy_eV_per_atom": -2.368, "structure_is_from": "Alexandria"}, {"formula": "LaS", "space_group": "Fm-3m", "share_of_atoms": 0.009, "formation_energy_eV_per_atom": -2.435, "structure_is_from": "the Materials Project"}], "energy_above_that_mixture_meV_per_atom": 9}, "notes_on_the_results": {"notes": ["Through its 8 S, La shares faces with 2 La, edges with 10 Y, and corners with 2 La and 4 Y. Through its 6 S, Y shares edges with 5 La and 5 Y, and corners with 2 La and 3 Y (Y–S–Y 129 to 180°).", "The relaxed crystal is itself among the listed phases, one from Alexandria.", "No lower state came from starting with parallel spins.", "Its electrons could fill whole bands, but these overlap the next by at least 1.96 eV."]}, "run_times": {"relaxation_and_ground_state": ["The learned potential PET-MAD, first guess at the structure, which DFT may not use (14 atoms): 10 s on 4 vCPUs (AMD EPYC).", "r²SCAN single point, 4 runs (14 atoms): from 15 s (96 k-points, light settings) to 25 s (40 k-points, spin-polarised) on 4 vCPUs (AMD EPYC), summing to 82 s.", "r²SCAN single point (14 atoms, 324 k-points): 12 s on 16 vCPUs (AMD EPYC).", "r²SCAN relaxation (14 atoms, 180 k-points, 5 steps): 13 s on 16 vCPUs (AMD EPYC).", "r²SCAN single point with band energies (14 atoms, 180 k-points, bands at 124 k-points): 19 s on 16 vCPUs (AMD EPYC).", "Together these used 18 vCPU-minutes."]}}